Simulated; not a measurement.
{"formula": "CdSO4·H2O", "space_group": "P2_1/c", "property": "point defect", "of": {"defect": "Ag on Cd's site"}, "method": {"name": "DD-RSH-CAM supercell at one k-point, with the atoms held where r²SCAN left them after a search in PBEsol, and corrected for its size", "program": "VASP 6.6.1, with our DFT code for the band gap and the permittivities, and pydefect 0.10.1 for the correction", "known_error": "Four deep acceptors' levels were 0.4 to 1.2 eV deeper than measured."}, "notes": ["Charges from +3 to −3 were calculated, in a supercell of 108 atoms whose images lie 10.6 Å apart. There, at one mean-value k-point, away from Γ, VASP relaxed 22 defect structures with PBEsol, and then, with r²SCAN, the best at each charge that the defect held. A relaxation stops, often at its first step in the second functional, once it is predicted to gain under 4 meV more in the first or 8 meV in the second, and that gain is counted. One that runs out of steps may have up to 50 meV left. The size correction (after Kumagai and Oba) uses a static permittivity of 6.5 to 7.8 by axis.", "VASP then ran DD-RSH-CAM on three of the defect's structures and on the perfect cell, with the atoms held. Those are the states that were stable in r²SCAN or might become so, with any other spin that lay lowest in PBEsol but that neither of the two could hold, and the hybrid hasn't tested any other charge. The valence-band top is the perfect cell's highest level, moved by r²SCAN's step from its k-point to the true top, and the gap of 8.3 eV is DD-RSH-CAM's by our DFT code. DD-RSH-CAM's share of exact exchange falls from 100% at short range to 37% at long range, which is the inverse of the crystal's electronic permittivity, and is half way between at 0.3 Å.", "Where Ag has a partly filled d or f shell, its levels are less sure, since its structures and spins come from semilocal functionals, and a hybrid too can misplace such a shell.", "Each charge's spin was chosen at a k-point that splits degenerate levels, and in PBEsol unless another came close there, so a higher one may be the true one. Only the nearest neighbours are listed, so longer bonds may be left out.", "The remaining notes are on the crystal's structure and ground state.", "The gap in r²SCAN is typically 20 to 30% too narrow, by our tests."], "caution": "Some of these results are doubtful; see the notes after them.", "values": {"host_band_gap_eV": 8.32, "stable_charges": [1, 0, -1], "transition_levels": [{"charges": "+1/0", "above_valence_band_eV": 1.28, "below_conduction_band_eV": 7.04}, {"charges": "0/-1", "above_valence_band_eV": 3.59, "below_conduction_band_eV": 4.73}]}, "structure": {"cell": {"a": 7.646, "b": 7.438, "c": 8.168, "beta": 122.5}, "sites": [["Cd", "4e", 0.2162, 0.2389, 0.4547], ["H", "4e", 0.2071, 0.5199, 0.6908], ["H", "4e", 0.4267, 0.0696, 0.3003], ["S", "4e", 0.2562, 0.6185, 0.2425], ["O", "4e", 0.1135, 0.7356, 0.6148], ["O", "4e", 0.1328, -0.0001, 0.7885], ["O", "4e", 0.2771, 0.098, 0.235], ["O", "4e", 0.3302, 0.5142, 0.1349], ["O", "4e", 0.4351, 0.6979, 0.4161]], "relaxed_in": "r²SCAN", "starting_structure": "a calculated one from the Materials Project"}, "ground_state": {"method": "r²SCAN", "program": "our DFT code", "energy_above_hull_meV_per_atom": 0, "magnetic_order": "none"}, "notes_on_the_results": {"notes": ["As the Fermi level rises through the gap, the defect's charge goes from +1 to 0, then −1. (+1/0) lies 1.28 eV above the valence-band top and 7.04 eV below the conduction-band bottom. (0/−1) lies 3.59 eV above the valence-band top and 4.73 eV below the conduction-band bottom.", "Counting from the valence-band top, the study from r²SCAN's energies, in HSE06's gap of 5.6 eV, has (+1/0) at 0.87 eV; (0/−1) at 2.35 eV. That puts (+1/0) 4.76 eV and (0/−1) 3.27 eV below HSE06's conduction-band bottom.", "At a charge of −1, it has 7 O at 2.43 to 2.88 Å and 3 H at 2.85 to 2.94 Å, where Cd had 7 O at 2.26 to 2.92 Å and 3 H at 2.78 to 2.86 Å. At a charge of 0, with one unpaired electron and 70% of the atoms' spin on one Ag, it has 6 O at 2.14 to 2.50 Å, where Cd had 6 O at 2.26 to 2.41 Å. At a charge of +1, with two unpaired electrons and 41% of the atoms' spin on one Ag, it has 6 O at 2.18 to 2.27 Å and 1 H at 2.59 Å, where Cd had 6 O at 2.26 to 2.41 Å and 1 H at 2.78 Å.", "At a charge of +1, DD-RSH-CAM leaves a force of 1.2 eV/Å, net of any in the perfect cell, on an atom, so that state might gain up to some tenths of an eV by relaxing.", "In r²SCAN another spin lay about as low at a charge of +1. The hybrid may not have been run with that spin, so such a charge may be more stable than it seems here.", "In the study in r²SCAN, the last hole at a charge of +1 is bound hardly more deeply, if at all, than one that traps itself in the perfect crystal, which gains 0.85 eV with its self-interaction avoided. So it may belong or pass to the host, and that charge may not be stable. In our tests on nine oxides of Zn, Cd or main-group metals, DD-RSH-CAM's gap was always wider than the measured one, by 0.7 eV on average. So this gap may be too wide, and levels may lie nearer one edge or both than is given."]}, "run_times": {"this_property": ["Our DFT code, r²SCAN DFPT permittivity and Born charges with their ground state (36 atoms, 3×3×3 k-mesh, further k-points of its own for the field's response): 23 s on 16 vCPUs (AMD EPYC).", "Our DFT code, RPA@r²SCAN dielectric matrix at one q-point with its ground state (36 atoms, 2 k-points, 1,634 empty bands, 150 eV screening cutoff): 29 s on 16 vCPUs (AMD EPYC).", "Our DFT code, DD-RSH-CAM single point (36 atoms, 20 k-points): 2.3 min on 16 vCPUs (Intel Xeon).", "Our DFT code, r²SCAN single point (36 atoms, 3×3×3 k-mesh): 8 s on 4 vCPUs (AMD EPYC).", "Our DFT code, HSE06 single point (36 atoms, 20 k-points): 95 s on 16 vCPUs (AMD EPYC).", "Our DFT code, r²SCAN single point with band energies (36 atoms, 48 k-points, bands at 4 k-points): 8 s on 16 vCPUs (AMD EPYC).", "Our DFT code, r²SCAN DFPT Γ-point phonons, permittivity and Born charges with their ground state (36 atoms, 3×3×3 k-mesh, further k-points of its own for the field's response): 82 s on 16 vCPUs (AMD EPYC).", "pydefect, finite-size charge corrections, 25 runs: 2 to 3 s each on 4 vCPUs, summing to 51 s.", "Its runs, timed or not, include those on the perfect crystal, and the semilocal search for the defect's structures."]}}